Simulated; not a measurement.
{"formula": "GaAlAs2", "space_group": "P-4m2", "property": "Raman spectrum", "method": {"name": "harmonic modes at Γ, from force constants, Born charges and Raman tensors by perturbation theory in r²SCAN, with Placzek's formula for a powder's areas at 532 nm and 300 K, off resonance", "program": "The DFT code, with our own scripts for the modes, their symmetries and their areas", "known_error": "In our tests on 40 insulators, half of 110 measured Raman lines were met within 1.4%, and nine in ten within 7%; the line of largest area was the one that is measured strongest in 8 of 10 crystals (whose spectra we took from memory), and no efficiency was set against a measured one."}, "notes": ["Strongest means of largest area. Widths aren't calculated, and a narrow line may stand taller.", "The remaining notes are on the crystal's structure and ground state.", "The gap in r²SCAN is typically 20 to 30% too narrow, by our tests."], "caution": "Some of these results are doubtful; see the notes after them.", "structure": {"cell": {"a": 4.013, "c": 5.668}, "sites": [["Ga", "1a", 0, 0, 0], ["Al", "1c", 0.5, 0.5, 0.5], ["As", "2g", 0, 0.5, 0.2507]], "relaxed_in": "r²SCAN", "starting_structure": "an ordered model of a disordered alloy, made by putting other elements into a structure from the Materials Project or the Crystallography Open Database and relaxing it with the learned potential PET-OMat"}, "values": {"lines_allowed_by_symmetry": 6, "strongest_line_cm-1": 248, "strongest_line_percent_of_area": 44, "strongest_line_efficiency_1e-9_per_cm_per_sr": 1000, "total_efficiency_1e-9_per_cm_per_sr": 2300, "lines": [{"frequency_cm-1": 94, "symmetry": "E", "area_percent_of_strongest": 21, "kinetic_energy_and_motion": "As 59%, Ga 25%, Al 16%"}, {"frequency_cm-1": 219, "symmetry": "A1", "area_percent_of_strongest": 23, "kinetic_energy_and_motion": "As 100%"}, {"frequency_cm-1": 248, "symmetry": "E", "area_percent_of_strongest": 100, "kinetic_energy_and_motion": "As 53%, Ga 46%; stretches Ga–As"}, {"frequency_cm-1": 252, "symmetry": "B2", "area_percent_of_strongest": 32, "kinetic_energy_and_motion": "Ga 71%, As 28%; stretches Ga–As"}, {"frequency_cm-1": 354, "symmetry": "E", "area_percent_of_strongest": 39, "kinetic_energy_and_motion": "Al 72%, As 27%; stretches Al–As"}, {"frequency_cm-1": 374, "symmetry": "B2", "area_percent_of_strongest": 14, "kinetic_energy_and_motion": "Al 88%; stretches Al–As"}], "optical_modes_by_where_symmetry_allows_them": {"Raman": "A1", "Raman and infrared": "2B2 + 3E"}, "mean_electronic_permittivity": 9.73}, "ground_state": {"method": "r²SCAN", "program": "dft", "energy_above_hull_meV_per_atom": 4, "magnetic_order": "none"}, "notes_on_the_results": {"notes": ["With a least direct gap of only 1.55 eV in r²SCAN, the Raman strengths are rough, and in our test a gap of 1.2 eV gave ZnO the wrong strongest line. They grow fast as a gap narrows, so any error in the gap shows in them, and a laser of 2.33 eV that is near the real gap, or above it, gives other strengths, by resonance.", "Polar modes are given at their transverse frequencies, with only the Raman area that is scattered within about 15 cm⁻¹ of those. Their longitudinal and oblique waves scatter at other frequencies, up to 394 cm⁻¹, and are left out of the lines, the total and the shares.", "A separate calculation of its harmonic spectrum, by frozen waves, found no imaginary mode at its own wavevectors."]}, "run_times": {"this_property": ["r²SCAN DFPT Γ-point phonons, permittivity and Born charges with their ground state (4 atoms, 150 k-points, 968-point k-mesh for the density and further k-points of its own for the field's response): 52 s on 4 vCPUs (AMD EPYC).", "r²SCAN DFPT Raman tensors and χ⁽²⁾ with their ground state (4 atoms, 144 k-points, 1,152-point k-mesh for the density and further k-points of its own for the field's response): 76 s on 16 vCPUs (AMD EPYC).", "Together these used 24 vCPU-minutes."]}}